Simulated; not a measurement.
{"defect": "a dangling bond on N, backed by two Ga and one Al", "passivant": "H", "place": "1.1 Å into the Al₀.₂₅Ga₀.₇₅N from interface 2, the N face, (000-1), of Al₀.₂₅Ga₀.₇₅N under Si₃N₄", "stack": "Si₃N₄ on the polar faces of Al₀.₂₅Ga₀.₇₅N", "series": ["one dangling bond's passivants (at H163, a dangling bond on N, backed by two Ga and one Al) in a stack of Si₃N₄ on the polar faces of Al₀.₂₅Ga₀.₇₅N, by the passivant", "H on the dangling bonds in a stack of Si₃N₄ on the polar faces of Al₀.₂₅Ga₀.₇₅N", "H, at the dangling bond that H163 leaves in a stack of Si₃N₄ on the polar faces of Al₀.₂₅Ga₀.₇₅N, and in stacks of the same bonding, by the channel's share of Al"], "model": "The clean cell has 292 atoms and is 11.5 × 11.5 Å in the plane. It repeats 12 Å of Al₀.₂₅Ga₀.₇₅N and 11 Å of amorphous Si₃N₄, with no vacuum. In the plane the Al₀.₂₅Ga₀.₇₅N has r²SCAN's lattice constant of GaN (a = 3.184 Å). About a quarter of each plane's cations are Al, at random, but its band edges are an ordered alloy's. The film is one small network of about 3.0 g/cm³, which stands in for the glass. 10% of its atoms are H, which its band edges and permittivity leave out. Interface 1 has ten Ga–N and three Al–N bonds to the film. Interface 2 has seven N–Si bonds to the film, with three threefold N atoms left unbonded to it. Both faces' bonding was chosen by counting electrons, to fill every bond and to offset the crystal's polarisation. In r²SCAN the highest filled level, which lies mostly on N in the film, is 0.5 eV over the channel's valence edge. The cell has one twofold N atom, five fourfold N atoms and one fivefold Si atom. The cell has the bonds of a model of Si₃N₄ on the polar faces of GaN. That is one of 48 networks that were annealed by switching bonds under a model of springs, with 21 H atoms on chosen sorts of site. The learned potential PET-MAD relaxed the lowest, and r²SCAN chose among eight for a low energy, a clean gap, a small field in the channel and a usual density. The cell was aged until 47 anneals and pushes with PET-MAD proposed nothing that r²SCAN put 0.01 eV lower. r²SCAN then relaxed its atoms and its period. A real interface has many local structures, and this is only one.", "method": "Plane-wave PAW DFT in our DFT code, with waves that fade out about a cutoff of 510 eV and end at 561, the one k-point (¼, ¼, ¼) and 0.01 eV of Gaussian smearing. The meta-GGA r²SCAN and the screened hybrid HSE06 each relaxed all the atoms, at a fixed lattice. The learned potential PET-MAD, which knows no charge, relaxed 12 starts of the bare defect and 13 with the passivant, and proposed their forms. Rough neutral single points, and then the relaxed states' orbitals, suggested which charges could be stable with the Fermi level between about 0.0 and 4.9 eV on HSE06's scale below. No charge past ±4 was tried, nor past ±2 in a cell that differs from the clean one only by an O atom or an added H. r²SCAN relaxed the likeliest forms, and any that were built by rule, with the charge +3, +2, +1, 0 or −1 when bare and 0 with the passivant. In each charge that the passivated one held, it also relaxed any new form among the lowest two that another learned potential found from those forms and 32 or more distortions. HSE06 relaxed the lowest of them, and further starts. Each charge's lowest state was then solved again with a free spin and a search for lower electronic states. A charge counts only if it stays at the defect, and its periodic images are removed by this study's own solution of Komsa and Pasquarello's model for layered dielectrics. The single points are only of the charges that HSE06 holds. So small a cell can't show a shallow level. A layer's band edges are calculated apart, in the same functional on a k-mesh, and lined up by the potential at its inner atoms. They are the bulk material's, and lack a thin layer's confinement, though a monolayer's are those of the lone sheet. A crystal's have r²SCAN's shift from spin–orbit coupling, which nothing else has, and a glass's lie in the tails of its bands. No energy has vibrations or temperature.", "known_errors": "Against 10 measured activation energies of H₂'s reaction with dangling bonds and of the H's loss, with zero-point terms, HSE06 was 0.35 eV off on average (16% of their size). That missed our marks, but beat predicting no change between like cases. The others' mean misses were: HISS 0.36 eV (17%), r²SCAN 0.39 eV (18%). At the Si and Ge of a channel, its barriers counted from H₂ in the gas were on average 0.33 eV too low (21%), and its energies to free an H atom 0.48 eV too high (18%). Some of the measured barriers count from H₂ dissolved in the oxide, which could move that first error by 0.1 eV (6%) either way. Those are all in Si, SiGe, SiC or SiO₂, and no other material's, passivant's or step's energy was checked. r²SCAN's anharmonic X–H stretches were on average 2.6% from 12 measured ones, some of them on free surfaces. That failed our check, as it did no better between like cases than predicting no change. Against 10 measured levels of dangling bonds at Si and SiC under SiO₂, HSE06 was 0.58 eV off on average (28% of the gap). That failed our check, as it did no better between like cases than predicting no change. On Si its +1/0 levels were on average 0.31 eV too low (28%), and its 0/−1 levels 0.13 eV too high (12%). On SiC those of a C adatom over a second-layer C, which may not be the measured centre, were 2.01 eV too high (62%). On the hollow site, which was tried afterwards, its +1/0 level was 0.43 eV too low (13%), and its 0/−1 level 0.92 eV too high (28%). Against 46 measured levels of main-group defects in bulk crystals, placed in the middle of such stacks' channels, HSE06 gave a value for 43, and was 0.13 eV off on average (7% of the gap). That missed our marks, but beat predicting no change between like cases. Against 24 measured levels of transition metals placed likewise, HSE06 was 0.18 eV off on average (13% of the gap). That passed our check. Against 9 measured levels in insulators, which are less surely assigned, HSE06 gave a value for 7, and was 0.54 eV off on average (8% of the insulator's calculated gap), mostly too low. That missed our marks, but beat predicting no change between like cases. Against 36 measured valence offsets at insulators, HSE06 was 0.73 eV off on average (36% of their size), mostly too low. That missed our marks, but beat predicting no change between like cases. HSE06's isotropic hyperfine couplings were a median of 22% from 9 measured ones. That missed our marks, but beat predicting no change between like cases. This stack's HSE06 barrier for holes from Al₀.₂₅Ga₀.₇₅N into amorphous Si₃N₄, at its (0001) face, is 0.83 eV (19% of the latter layer's calculated gap) under one laboratory's measurement. This stack's HSE06 barrier for electrons from Al₀.₂₅Ga₀.₇₅N into amorphous Si₃N₄, at its (0001) face, is 0.70 eV (94%) over one laboratory's measurement. At the nitride's K centre (a dangling bond on Si with three N behind it), HSE06 had the neutral's spin on that Si, as measured, at 6 of 6 sites, and the measured negative U at 2 of 6 sites (with no value at 1). The mean of its two levels was 1.22 eV too low (27% of the gap). This is no independent check. A 4×4 k-mesh moved r²SCAN's formation energies of seven defects by up to 0.03 eV (about 1%) in a stack on Si that is 12 Å wide, and a Si vacancy's by 0.18 eV (about 5%) in one of 11 Å. The search for forms had one round unless the method says two, and it can miss a lower one, above all in a glass. After one round, a harder search put some charge over 0.1 eV lower in r²SCAN in 18 of 70 random defects, by 0.55 eV on average (19% of those formation energies) and up to 1.3. After two, a third round did so in 8 of 50 others, by 0.47 eV on average (23% of those formation energies) and up to 1.0. A state with fewer than two unpaired electrons had our DFT code's light search for lower electronic states, and its standard one lowered none of 180 such states. In 139 defects, VASP's r²SCAN levels on the same structures differed by 0.02 eV on average (0.8% of the first layer's HSE06 gap). In 73 cases drawn at random, a wider search from another seed found a passivated form over 0.1 eV lower in r²SCAN for 21, by up to 3.44 eV (74% of its binding energy). In 69 cases, VASP's r²SCAN binding energy on the same structures differed by 0.03 eV on average (0.5%).", "notes": ["The passivated site is the clean stack's own, which was built round this H.", "In each charge the search preferred forms in which the passivant stays as a cap on that atom. One with other bonds can be lower.", "The lone interstitial: In HSE06's charge +1 it brings the new bonds N5–Al50 and N65–H293. In HSE06's charge −1 it brings the new bonds Al50–H293, Al51–H293 and Al56–H293.", "In HSE06 the valence band of amorphous Si₃N₄ reaches into the gap of Al₀.₂₅Ga₀.₇₅N, to 0.48 eV, so a level or a Fermi level under that lies in that band.", "With the passivant: No other charge was run, as no form had an orbital at the defect that could take one in that range. This cell can't show a shallow level."], "conventions": "Edges, levels and orbitals count from each functional's own valence edge of Al₀.₂₅Ga₀.₇₅N, where that layer comes nearest to the bare defect, though a lone interstitial inside that layer counts from the edge at its own place. A built-in field makes that edge vary with depth, which moves any energy that changes the charge. A binding energy is what it takes to remove the passivant, and a reaction energy is negative where passivation gives energy off. An energy at an edge or at mid-gap has the Fermi level there in Al₀.₂₅Ga₀.₇₅N, and each defect in its lowest held charge. Atoms keep their numbers in the clean stack, added ones follow those, and z runs across the layers. Each near atom is at its periodic image nearest the defect, so a bond may cross the cell's edge. An IAO charge is an atom's charge in our DFT code's intrinsic atomic orbitals.", "band_edges_eV": {"HSE06": {"Al₀.₂₅Ga₀.₇₅N": {"valence": 0.0, "conduction": 3.72}, "amorphous Si₃N₄": {"valence": 0.48, "conduction": 4.92}}, "HISS": {"Al₀.₂₅Ga₀.₇₅N": {"valence": 0.0, "conduction": 4.6}, "amorphous Si₃N₄": {"valence": 0.43, "conduction": 5.71}}, "TASK": {"Al₀.₂₅Ga₀.₇₅N": {"valence": 0.0, "conduction": 3.68}, "amorphous Si₃N₄": {"valence": 0.55, "conduction": 5.07}}, "r²SCAN": {"Al₀.₂₅Ga₀.₇₅N": {"valence": 0.0, "conduction": 2.9}, "amorphous Si₃N₄": {"valence": 0.56, "conduction": 4.12}}, "G₀W₀ from HSE06, in the bulk crystal, on HSE06's scale, with no like correction to the defect's levels": {"known_error": "G₀W₀'s edges aren't shown to be better than the hybrids'. It has no vertex terms or vibrations, its gap of Si is 1.41 eV, or 26% over the 1.12 measured at room temperature, and a start from r²SCAN made seven crystals' gaps 6 to 15% narrower.", "Al₀.₂₅Ga₀.₇₅N": {"valence": -0.83, "conduction": 3.66}}}, "binding_energy_eV": {"against a free H atom": {"with both in charge 0": {"HSE06": 4.88, "HISS": 4.91, "r²SCAN": 4.81}, "at the valence edge": {"HSE06": 4.88, "HISS": 4.91, "r²SCAN": 4.81}, "at mid-gap": {"HSE06": 4.54, "HISS": 4.59, "r²SCAN": 4.38}, "at the conduction edge": {"HSE06": 2.68, "HISS": 2.29, "r²SCAN": 2.93}}, "against interstitial H, as found at one place 5.8 Å into the Al₀.₂₅Ga₀.₇₅N": {"at the valence edge, where HSE06 gives that the charge +1": {"HSE06": 0.85, "r²SCAN": 1.37}, "at mid-gap, where HSE06 gives that the charge +1": {"HSE06": 2.37, "r²SCAN": 2.39}, "at the conduction edge, where HSE06 gives that the charge −1": {"HSE06": 1.44, "r²SCAN": 1.87}}}, "reaction_energy_at_mid-gap_eV": {"exchanging atoms with H₂ molecules": {"HSE06": -2.27, "HISS": -2.33, "r²SCAN": -2.04}}, "effect on the gap of Al₀.₂₅Ga₀.₇₅N": {"bare, it has a deep level in the gap; with the passivant, it is neutral across the gap": ["HSE06", "HISS", "r²SCAN"]}, "lowest_held_charges_as_the_Fermi_level_rises_through_that_gap": {"bare": {"HSE06": ["0", "−1"], "HISS": ["0", "−1"], "TASK": ["0", "−1"], "r²SCAN": ["0", "−1"]}, "passivated": {"HSE06": ["0"], "HISS": ["0"], "r²SCAN": ["0"]}}, "charge_transition_levels_eV": {"bare": {"0/−1": {"HSE06": 1.52, "HISS": 1.98, "TASK": 0.98, "r²SCAN": 1.02}}, "passivated": "No deep level was found."}, "agreement_of_the_functionals": {"spread_of_the_binding_energy_at_mid-gap": "0.21 eV, or 5% of HSE06's binding energy", "all_give_the_reaction_with_the_elements_one_sign": true, "all_give_one_effect_on_the_gap": true}, "bare_at_mid-gap_in_HSE06": [{"charge": "−1", "net_spin_moment_mu_B": 0, "atoms": [{"atom": "N11", "bonds_angstrom": {"Al23": 1.812, "Ga27": 1.845, "Ga24": 1.849}, "bond_angles_degrees": [111.2, 113.6, 118.0], "iao_charge": -1.0, "iao_charge_in_the_clean_stack": -0.88}], "largest_move_of_a_host_atom_angstrom": {"within 5 Å": 0.12, "beyond": 0.05}, "localised_orbitals": [{"eV": 1.12, "spin": "both", "filling": 1.0, "share_on_the_near_atoms": 0.86, "largest_shares": {"N11": 0.54, "N5": 0.1}}], "included_correction_for_periodic_images_eV": 0.12}], "passivated_in_HSE06": [{"charge": "0", "net_spin_moment_mu_B": 0, "atoms": [{"atom": "N11", "bonds_angstrom": {"H163": 1.021, "Al23": 1.915, "Ga27": 1.945, "Ga24": 1.949}, "bond_angles_degrees": [106.3, 106.5, 108.7, 109.6, 110.8, 114.5], "iao_charge": -0.88, "iao_charge_in_the_clean_stack": -0.88}, {"atom": "H163", "bonds_angstrom": {"N11": 1.021}, "iao_charge": 0.32, "iao_charge_in_the_clean_stack": 0.32}], "distances_across_the_defect_angstrom": {"N11–H163": 1.02}, "largest_move_of_a_host_atom_angstrom": {"within 5 Å": 0.0, "beyond": 0.0}, "included_correction_for_periodic_images_eV": 0.0, "near_atoms_angstrom": {"N11": [-0.02, -0.03, 0.51], "H163": [0.02, 0.03, -0.51], "Al23": [-0.5, -1.8, 1.05], "Ga27": [1.73, 0.56, 1.14], "Ga24": [-1.36, 1.26, 1.09], "H168": [0.5, -1.72, -1.79], "N263": [0.57, 2.29, -1.94], "H161": [2.04, 2.25, -0.39], "H174": [2.99, -0.53, -0.5], "N13": [3.05, -0.7, 0.51], "N8": [0.83, -3.04, 0.36], "N5": [-2.16, -2.26, 0.56], "N12": [-0.95, 3.01, 0.36], "H164": [-3.07, 0.82, -0.58], "Si196": [-0.91, 2.97, -1.39], "N38": [-0.43, -1.74, 2.97], "N42": [1.69, 0.54, 3.05], "N39": [-1.36, 1.25, 3.01], "Al56": [-0.04, 0.01, 3.61]}}], "hydrogen's_vibrations_in_r²SCAN": {"charge": "0", "stretches_with_only_that_bond's_atoms_moving_per_cm": [{"bond": "N11–H163", "length_angstrom": 1.023, "with_H": {"harmonic": 3405, "anharmonic_fundamental": 3254}, "with_D": {"harmonic": 2488, "anharmonic_fundamental": 2407}}], "harmonic_modes_of_its_H_with_all_other_atoms_held_per_cm": [892, 971, 3300], "their_zero_point_energy_eV": {"H": 0.32, "D": 0.226}}, "run_times": ["r²SCAN relaxation in our DFT code, 35 runs (291 to 293 atoms): 58 to 551 s each on 16 vCPUs (AMD EPYC, Intel Xeon, Intel Xeon 6975P-C).", "search of the defect's forms with the learned potential PET-MAD, 4 runs (291 to 293 atoms): 290 to 419 s each on 16 vCPUs (AMD EPYC, Intel Xeon).", "r²SCAN single point with a search for lower states in our DFT code, 7 runs (291 to 293 atoms): 136 to 545 s each on 16 vCPUs (AMD EPYC, Intel Xeon).", "r²SCAN rough single points on the proposed forms in our DFT code, 10 runs (291 to 293 atoms): 68 to 198 s each on 16 vCPUs (AMD EPYC, AMD EPYC 9R45, Intel Xeon).", "HSE06 relaxation in our DFT code, 2 runs (292 atoms): 342 to 425 s each on 16 vCPUs (AMD EPYC).", "HSE06 single point with a search for lower states in our DFT code, 7 runs (291 to 293 atoms): 33 to 240 s each on one H200.", "HSE06 relaxation in our DFT code, 8 runs (291 to 293 atoms): 14 to 44 s each on one H200.", "HISS single point with a search for lower states in our DFT code, 3 runs (291 to 292 atoms): 59 to 66 s each on one H200.", "TASK single point with a search for lower states in our DFT code, 3 runs (291 to 292 atoms): 134 to 385 s each on 16 vCPUs (AMD EPYC, Intel Xeon).", "relaxations with a learned potential, and not DFT, 7 runs (292 to 293 atoms): 7 to 16 s each on one shared H100.", "HSE06 single point with a search for lower states in our DFT code (292 atoms): 1,942 s on 32 vCPUs (Intel Xeon).", "HISS single point with a search for lower states in our DFT code (292 atoms): 1,061 s on 32 vCPUs (AMD EPYC).", "r²SCAN displacements of hydrogen in our DFT code (292 atoms): 753 s on 16 vCPUs (AMD EPYC 9755)."]}